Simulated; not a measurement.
{"formula": "RbPa2Br11", "space_group": "I4/mcm", "property": "Bader charges", "method": {"name": "r²SCAN+rVV10, with Bader's analysis of the density", "program": "our DFT code", "known_error": "In our tests on over 100 crystals, our DFT code's and VASP's mean charges of an element differed by 0.01 e in the median, and by about 0.3 e at most, in perchlorates, where our DFT code's match a calculation with all the electrons."}, "notes": ["Sites are numbered by element in the order of the structure's list, and are given only where an element's atoms differ by 0.05 e or more.", "A Bader charge is not an oxidation state: in a salt it's usually smaller, and in an alloy it also counts how the atoms share the space.", "Our own script averages the atoms' charges, and gives any maximum of the density on a bond between two like atoms of a non-metal or metalloid to those atoms.", "The values leave out spin–orbit coupling.", "The remaining notes are on the crystal's structure and ground state.", "Few compounds of Pa have been made, so a missing competing phase is likelier than usual.", "Where empty 5f levels set the gap, that in r²SCAN+rVV10 can be far narrower than a hybrid functional's, and we haven't tested it against measurement.", "With spin–orbit coupling a gap in r²SCAN+rVV10 is usually too narrow, so it needn't be nearer the real one than the gap without."], "structure": {"cell": {"a": 12.852, "c": 14.496}, "sites": [["Rb", "4a", 0, 0, 0.25], ["Pa", "8h", 0.1592, 0.6592, 0], ["Br", "4d", 0, 0.5, 0], ["Br", "8h", 0.3033, 0.8033, 0], ["Br", "32m", 0.0523, 0.2382, 0.3687]], "relaxed_in": "r²SCAN+rVV10", "starting_structure": "a calculated one from the Alexandria database"}, "values": {"mean_charges_e": {"Rb": 0.88, "Pa": 2.43, "Br": -0.52}, "charges_of_unlike_sites_e": {"Br1": -0.58, "Br2": -0.47, "Br3": -0.53}, "mean_basin_volumes_Å3": {"Rb": 30.2, "Pa": 19.1, "Br": 40.3}}, "ground_state": {"method": "r²SCAN+rVV10", "program": "our DFT code", "energy_above_hull_meV_per_atom": 58, "magnetic_order": "none"}, "notes_on_the_results": {"notes": ["The basins leave out 15% of the cell, where the density is under 0.001 electrons per bohr³.", "The remaining notes are on the crystal's structure and ground state.", "The crystal's relaxation began in space group Ibam with 28 atoms in the primitive cell, and ended within 0.03 Å of the higher symmetry of space group I4/mcm."]}, "run_times": {"this_property": ["Our DFT code, r²SCAN+rVV10 single point with Bader charges (28 atoms, 32 k-points): 33 s on 16 vCPUs (AMD EPYC)."]}}